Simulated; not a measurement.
{"formula": "La2CuFeO6", "space_group": "P2_1/c", "property": "magnetic ground state among collinear orders", "method": {"name": "r²SCAN+U (U = 3 eV on Cu and 2.5 eV on Fe)", "program": "dft", "known_error": "On oxides and halides with a U in our tests, it told rightly whether a magnet has a net moment or is an antiferromagnet in 158 of 184, missed measured ordered moments by 0.3 μB on average, and gave an order to 10 of 11 that really have none. Its competing phases and elements may have used one too. Put on one zero, their energies agreed within 0.13 meV per atom in nine of ten, but about one magnetic run in fifty ended in another state."}, "notes": ["The moments are spins alone, and a site's is that within a sphere whose radius is about 0.4 of its atom's shortest bond.", "A label such as O1 counts that element's sites, in the structure's order.", "In our tests on ten oxides and oxychlorides of divalent Cu, the gap in r²SCAN with a U missed measured ones by 0.4 eV on average, and was from 1.0 too narrow to 0.4 too wide.", "Where Cu is beyond divalent, the gap and the moments can be false: r²SCAN with a U gave both to LaCuO₃, whose films are paramagnetic metals (Wang et al., arXiv:2504.07369, 2025)."], "caution": "Some of these results are doubtful; see the notes after them.", "values": {"magnetic_order": "ferrimagnetic", "kind_of_order_is_decided_in_this_method": true, "net_moment_μB_per_formula_unit": 3.0, "magnetisation_T": 0.29, "site_moments_μB": {"Cu": -0.87, "Fe": 3.76, "O1": -0.04, "O2": -0.04, "O3": -0.04}, "list_of_orders": [{"order": "the ground state's order (spins opposed in all of the Cu–Fe pairs at 3.90 Å and none of the Fe–Fe pairs at 5.51 Å)", "energy_meV_per_magnetic_atom": -314}, {"order": "spins opposed in 2/3 of the Cu–Fe pairs at 3.90 Å and 4/5 of the Fe–Fe pairs at 5.51 Å", "energy_meV_per_magnetic_atom": -188}, {"order": "spins opposed in half of the Cu–Fe pairs at 3.90 Å and 2/5 of the Fe–Fe pairs at 5.51 Å", "energy_meV_per_magnetic_atom": -141}, {"order": "parallel spins (0.5 μB on Cu)", "energy_meV_per_magnetic_atom": 0}]}, "structure": {"cell": {"a": 5.531, "b": 5.507, "c": 9.55, "beta": 125.39}, "sites": [["La", "4e", 0.255, 0.0249, 0.7497], ["Cu", "2a", 0, 0, 0], ["Fe", "2d", 0.5, 0, 0.5], ["O", "4e", 0.1824, 0.0096, 0.2515], ["O", "4e", 0.2629, 0.7223, 0.0368], ["O", "4e", 0.3148, 0.2249, 0.0371]], "relaxed_in": "r²SCAN+U (U = 3 eV on Cu and 2.5 eV on Fe)", "starting_structure": "a guess, made by putting other elements into another crystal's structure, and relaxing or resizing it with learned potentials"}, "ground_state": {"method": "r²SCAN+U", "program": "dft", "energy_above_hull_meV_per_atom": 0}, "notes_on_the_results": {"notes": ["By their coarse meshes of k-points, the list's energies can be several meV off.", "Spins are opposed in all of the Cu–Fe pairs at 3.90 Å and in none of the Cu–Cu pairs at 5.51 Å. The pairs that O bridges at over 140° are Cu–O–Fe at 3.90 Å (158 to 160°), all opposed.", "This is the lowest state found from 27 collinear starts. The list's distances and energies, per Cu or Fe atom, are from rougher runs with fewer k-points, on one structure close to the final one. With the two compared states relaxed and with the full k-points, this state lies 221 meV per Cu or Fe atom below parallel spins. The list leaves out further states, from −99 up. In the list, the state at 0 is a metal."]}}